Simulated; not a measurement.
{"formula": "CaSmCuO3Cl", "space_group": "P4/nmm", "property": "magnetic ground state among collinear orders", "method": {"name": "r²SCAN", "program": "our DFT code", "known_error": "On insulators without a U in our tests, it told rightly whether a magnet has a net moment or is an antiferromagnet in 124 of 135, missed measured ordered moments by 0.4 μB on average, and gave an order to 9 of 22 that really have none. Its competing phases and elements may have used one too. Put on one zero, their energies agreed within 0.13 meV per atom in nine of ten, but about one magnetic run in fifty ended in another state."}, "notes": ["The moments are spins alone, and a site's is that within a sphere whose radius is about 0.4 of its atom's shortest bond.", "Sm is calculated as trivalent, with its 4f electrons held in the core, so their moment and levels are left out. Its PAW file is pslibrary's, regenerated with an added f projector that was set by agreement with VASP.", "Sm's empty 4f level may really lie below the conduction band, and narrow the gap."], "caution": "Some of these results are doubtful; see the notes after them.", "values": {"magnetic_order_without_4f_moments": "antiferromagnetic", "kind_of_order_is_decided_in_this_method": true, "net_moment_without_4f_moments_μB_per_formula_unit": 0.0, "site_moments_without_4f_moments_μB": {"Cu": [0.5, -0.5]}, "list_of_orders": [{"order": "the ground state's order (spins opposed in all of the Cu–Cu pairs at 3.88 Å)", "energy_meV_per_magnetic_atom": -63}, {"order": "parallel spins (0.2 μB on Cu)", "energy_meV_per_magnetic_atom": 0}]}, "structure": {"origin_choice": 2, "cell": {"a": 3.884, "c": 13.522}, "sites": [["Ca", "2c", 0.25, 0.25, 0.3367], ["Sm", "2c", 0.25, 0.25, 0.0894], ["Cu", "2c", 0.25, 0.25, 0.7778], ["O", "2a", 0.75, 0.25, 0], ["O", "4f", 0.75, 0.25, 0.2244], ["Cl", "2c", 0.25, 0.25, 0.5764]], "relaxed_in": "r²SCAN", "starting_structure": "a calculated one from the Materials Project"}, "ground_state": {"method": "r²SCAN", "program": "our DFT code", "energy_above_hull_meV_per_atom": 0}, "notes_on_the_results": {"notes": ["By their coarse meshes of k-points, the list's energies can be several meV off.", "Spins are opposed in all of the Cu–Cu pairs at 3.88 Å and in none at 5.49 Å. The spins form alternating (110) layers, 2.7 Å apart. The pairs that O bridges at over 140° are Cu–O–Cu at 3.88 Å (178°), all opposed.", "This is the lowest state found from seven collinear starts. The list's distances and energies, per Cu, are from rougher runs with fewer k-points, on the structure relaxed from parallel spins. With the two compared states relaxed and with the full k-points, this state lies 70 meV per Cu below parallel spins. In the list, the state at 0 is a metal.", "Without a U, the gap in r²SCAN of a compound with moments on an open d shell can be several times too narrow."]}}